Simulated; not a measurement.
{"formula": "Fr2PbTe2", "space_group": "Ibam", "property": "Bader charges", "method": {"name": "r²SCAN+rVV10, with Bader's analysis of the density", "program": "our DFT code", "known_error": "In our tests on over 100 crystals, our DFT code's and VASP's mean charges of an element differed by 0.01 e in the median, and by about 0.3 e at most, in perchlorates, where our DFT code's match a calculation with all the electrons."}, "notes": ["A Bader charge is not an oxidation state: in a salt it's usually smaller, and in an alloy it also counts how the atoms share the space.", "Our own script averages the atoms' charges, and gives any maximum of the density on a bond between two like atoms of a non-metal or metalloid to those atoms.", "The values leave out spin–orbit coupling.", "The remaining notes are on the crystal's structure and ground state.", "Nearly all the compounds of Fr from which the hull is built are copies of like elements' compounds, so a missing competing phase is likelier than usual.", "Without spin–orbit coupling, the gap in r²SCAN+rVV10 of a compound of Pb, Bi or Po can be far wider than the real one, as it is in PbTe and Bi₂Te₃.", "With spin–orbit coupling a gap in r²SCAN+rVV10 is usually too narrow, so it needn't be nearer the real one than the gap without."], "values": {"mean_charges_e": {"Fr": 0.76, "Pb": 0.59, "Te": -1.06}, "mean_basin_volumes_Å3": {"Fr": 49.1, "Pb": 30.6, "Te": 60.1}}, "structure": {"cell": {"a": 8.258, "b": 15.878, "c": 7.843}, "sites": [["Fr", "8j", 0.1745, 0.3553, 0], ["Pb", "4a", 0, 0, 0.25], ["Te", "8j", 0.207, 0.1111, 0]], "relaxed_in": "r²SCAN+rVV10", "starting_structure": "a guess, made by putting other elements into another crystal's structure, with its cell estimated from like compounds, by learned potentials and a fit to DFT's volumes"}, "ground_state": {"method": "r²SCAN+rVV10", "program": "our DFT code", "energy_above_hull_meV_per_atom": 0, "magnetic_order": "none"}, "notes_on_the_results": {"notes": ["The basins leave out 3% of the cell, where the density is under 0.001 electrons per bohr³."]}, "run_times": {"this_property": ["Our DFT code, r²SCAN+rVV10 single point with Bader charges (10 atoms, 75 k-points): 60 s on 4 vCPUs (Intel Xeon)."]}}